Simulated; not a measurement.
{"formula": "Ca3Ir4Si4", "space_group": "I-43m", "property": "plasma frequency and Fermi velocity", "method": {"name": "r²SCAN", "program": "The DFT code and BoltzTraP2 26.3.1", "known_error": "In our tests on 28 metals, its plasma frequencies missed the measured ones by 13% in the median and were mostly too high, most of all in the magnets Fe and FeSn, at 1.7 and 2.6 times the measured."}, "notes": ["BoltzTraP2 interpolated the bands from 47 irreducible k-points. The sums over the Fermi surface are at 300 K, without spin–orbit coupling. The plasma frequency is Drude's, unscreened. All electrons are taken to have one mean free path λ, which isn't calculated. Correlations that make electrons heavier are left out."], "structure": {"cell": {"a": 7.421}, "sites": [["Ca", "6b", 0, 0.5, 0.5], ["Ir", "8c", 0.139, 0.139, 0.139], ["Si", "8c", 0.3167, 0.3167, 0.3167]], "relaxed_in": "r²SCAN", "starting_structure": "a measured one from the Crystallography Open Database"}, "values": {"plasma_frequency_eV": 2.21, "rms_fermi_velocity_1e5_m_per_s": 2.62, "resistivity_times_mean_free_path_1e-16_ohm_m2": 33.3}, "ground_state": {"method": "r²SCAN", "program": "dft", "energy_above_hull_meV_per_atom": 0, "magnetic_order": "none"}, "run_times": {"this_property": ["r²SCAN single point with band energies, 2 runs (11 atoms, 6×6×6 k-mesh): 14 s (bands at 29 k-points) and 18 s (bands at 47 k-points) on 4 vCPUs (AMD EPYC).", "r²SCAN single point with band energies (11 atoms, 6×6×6 k-mesh, bands at 320 k-points): 21 s on 16 vCPUs (AMD EPYC).", "BoltzTraP2, band interpolation and Boltzmann transport, 2 runs (11 atoms, 3 bands): 3 s (29 irreducible k-points) and 3 s (47 irreducible k-points) on 4 vCPUs (AMD EPYC).", "Together these used 8.1 vCPU-minutes."]}}